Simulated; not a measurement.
{"formula": "Ba2AgAu3As4", "space_group": "P-4m2", "property": "optical response and colour of a metal", "method": {"name": "r²SCAN", "program": "dft", "known_error": "In our tests on 21 metals, its reflectance near 633 nm missed the measured one by 4 percentage points in the median, but by 19 to 28 in copper, TiN and AuAl₂, and in an earlier test by 38 in VN."}, "notes": ["The spectrum is that of independent particles, without local fields or spin–orbit coupling. The free electrons' damping isn't calculated, but taken as 0.1 eV. The transitions between bands are smeared by 0.1 eV, and their lifetimes, which would smooth peaks and dips, are left out.", "A reflectance is a flat surface's at normal incidence, and the colour is that of its mirror reflection in daylight. They and ε are means over polarisations. The film is free-standing and has that mean ε, and the sunlight is AM1.5G. The sphere is far smaller than the wavelength, and a value for a range is a mean over photon energy. The dip is the lowest clear local minimum from 390 to 750 nm, and its place is only rough.", "r²SCAN puts the filled d bands of Au too high, so any transitions from them begin too low, in a true metal by some tenths of an eV.", "The lowest plasmon is taken as the first energy at which ε₁ rises through zero with an ε₂ under 2, or under 5 if that zero is sharp. The strongest peak of energy loss can lie far higher. Over 8 eV ε₁ often grazes zero, so the plasmon can be many eV wide, and another zero could have counted. Its energy hasn't been tested against measurement."], "structure": {"cell": {"a": 4.711, "c": 10.486}, "sites": [["Ba", "2g", 0, 0.5, 0.2513], ["Ag", "1a", 0, 0, 0], ["Au", "1b", 0.5, 0.5, 0], ["Au", "2g", 0, 0.5, 0.6171], ["As", "1c", 0.5, 0.5, 0.5], ["As", "1d", 0, 0, 0.5], ["As", "2g", 0, 0.5, 0.8665]], "relaxed_in": "r²SCAN", "starting_structure": "a calculated one from the Alexandria database"}, "values": {"unscreened_plasma_energy_of_free_electrons_eV": 3.76, "least_unscreened_plasma_energy_over_polarisations_eV": 2.1, "polarisation_of_plasmon_and_onset": "across c", "lowest_plasmon_eV": 12.01, "interband_onset_eV": null, "reflectance_percent": {"450 nm": 40, "550 nm": 40, "633 nm": 39, "650 nm": 39}, "permittivity_at_633_nm": {"ε1": 3.5, "ε2": 10}, "dip_in_reflectance": {"wavelength_nm": 500, "reflectance_percent": 36}, "interband_ε2": {"0.5 eV": 38, "0.75 eV": 27, "1 eV": 23, "1.25 eV": 15, "1.5 eV": 10, "2 eV": 10, "3 eV": 11, "5 eV": 7.0}, "colour_CIELAB": {"L*": 69, "a*": 1, "b*": -1, "C*": 2}, "sunlight_absorbed_by_an_opaque_piece_percent": 51, "daylight_through_a_10_nm_film_percent": 39, "width_of_hyperbolic_range_eV": 0.0, "absorption_of_a_small_sphere_in_water_um2_per_um3": {"400 to 700 nm": 17, "700 to 1350 nm": 9.7}, "mean_interband_ε2_from_800_to_2500_nm": 22}, "ground_state": {"method": "r²SCAN", "program": "dft", "energy_above_hull_meV_per_atom": 60, "magnetic_order": "none"}, "notes_on_the_results": {"notes": ["The free electrons' plasma energy is 3.76 eV (4.4 across c and 2.1 along c). The plasmon is given for light polarised across c, where the crystal conducts best. That polarisation's ε₁ first rises through zero at 1.74 eV, but with an ε₂ of 12 that is too damped to count as a plasmon. The lowest zero that is sharp, or has little loss, is the plasmon at 12.01 eV.", "For light polarised across c, the ε₂ of the transitions between bands is already over 1 at 0.3 eV, the lowest energy that is looked at, so no onset is given. A clear window, in which it stays under 1 just above the plasmon, is looked for only where the plasmon lies under 5 eV.", "At 633 nm, depending on the polarisation, it reflects 41% across c and 36% along c, a contrast of 5 points.", "Between 0.5 and 5 eV, a small sphere of it in water absorbs with its most prominent peak at 1.40 eV, where its cross-section for each volume is 15 μm² per μm³ and ε is −2.4 + 6.9i for the polarisation that absorbs most. By 5 eV that cross-section has risen further, to 54. The sphere's plasmon needs ε₁ near −3.5 and a small ε₂.", "From 0.35 eV to 0.98 eV, ε₁ is negative for one polarisation and positive for another, and that is the widest of several such stretches. But to count as hyperbolic it has to be larger in size than ε₂ in both, and no such range is 0.05 eV wide. Within that stretch it comes nearest at 0.84 eV, where ε is −21 + 24i across c and 9.6 + 33i along c."]}, "run_times": {"this_property": ["r²SCAN single point with independent-particle optics (10 atoms, 294 k-points, 147-point k-mesh for the optics, 156 bands, k·p interpolation between the k-points): 1.8 min on 4 vCPUs (AMD EPYC)."]}}